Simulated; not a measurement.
{"formula": "La2ZnCoO6", "space_group": "R-3", "property": "lattice thermal conductivity", "of": {"temperature_K": 300}, "method": {"name": "the phonons' Boltzmann equation with three-phonon, four-phonon and isotope scattering but none by spins, and wave-like tunnelling between branches, on forces from r²SCAN+U", "program": "The DFT code, phono3py 4.13 and FourPhonon 1.3, with our own scripts for the force constants", "known_error": "Our test against measurement left out runs that failed such a check."}, "notes": ["The crystal is taken as perfectly ordered, and any mixing of its elements on one kind of site, as in a solid solution, would usually lower the conductivity, and greatly if their masses differ widely.", "The forces are those of the antiferromagnetic state that was calculated, at 0 K. Heat that the spins carry is left out, and so is their scattering of phonons. That scattering would lower the lattice's part, above all where the spins are disordered. In our test at 300 K, MnF₂, MnO and MnTe, and NiO and Fe₂O₃ with a U, came out at 0.7 to 1.4 times their measured conductivities, but Cr₂O₃ at 3.4 times.", "Wavevectors q are in the reciprocal axes of the conventional cell.", "The remaining notes are on the crystal's structure and ground state.", "In our tests on oxides, the gap in r²SCAN with a U missed measured ones by 0.5 eV on average, and was about as often too wide as too narrow.", "r²SCAN+U can choose the wrong magnetic order, or give one to a crystal that really has none."], "caution": "Some of these results are doubtful; see the notes after them.", "values": {"conductivity_W_per_m_K": null}, "structure": {"cell": {"a": 5.52, "c": 13.184}, "sites": [["La", "6c", 0, 0, 0.2507], ["Zn", "3a", 0, 0, 0], ["Co", "3b", 0, 0, 0.5], ["O", "18f", 0.0161, 0.449, 0.2478]], "relaxed_in": "r²SCAN+U (U = 2.3 eV on Co)", "starting_structure": "a calculated one from the Open Quantum Materials Database"}, "ground_state": {"method": "r²SCAN+U", "program": "dft", "energy_above_hull_meV_per_atom": 0, "magnetic_order": "antiferromagnetic"}, "notes_on_the_results": {"notes": ["Those differ slightly, which adds to the error of any difference between the runs, and can by itself fail a check.", "The conductivity isn't settled, since the fitted force constants miss the cubic forces by 34.6%, where the limit is 25%. That is a failure of the fit, which in a magnet or a metal can come of the electrons changing their state as the atoms move.", "The solution itself came to 2.42 W/(m K), as a mean over directions. That and the figures below may be far off, and count as no values. The force constants were fitted to the forces in 70 randomly displaced supercells, with Born charges found by perturbation theory with PBEsol+U, on the crystal as relaxed in that, with a U of 3.32 eV on Co.", "By direction, the solution came to 2.18 W/(m K) in the plane of a and b, and 2.91 along c.", "The heat capacity is 2.92 MJ/(m³ K). In displacements as large as classical thermal motion's, the cubic forces are 16% of the harmonic ones. The strongest bonds set that figure, which says little of a loosely held atom. Over all the modes, most of which carry little heat, the phonons' widths are on average 4.1% of their frequencies. Four-phonon collisions make 14% of the scattering of those that carry the heat.", "Half of the heat is carried by phonons below 97 cm⁻¹, and nine tenths below 484, in a spectrum that reaches 667. Half is carried by free paths of over 2.1 nm, in modes that hold 6.1% of the heat capacity. Half is carried by phonons that are faster than 2.4 km/s, and half by those that live longer than 1.4 ps. These medians follow whichever modes still carry the heat, so more scattering can raise them.", "By frequency, in steps of 100 cm⁻¹ from zero, the shares of the heat are 51, 18, 8, 5, 9 and 7%, with 1% above 600. By branch, counted from the lowest at each wavevector, the first 6 carry 14, 23, 13, 3, 2 and 2%, and the other 24 together 42%.", "These are the 8 modes with the largest shares of the heat on this mesh of 1,215 wavevectors, each with its number of equivalent wavevectors, its frequency, speed and lifetime, and their joint share: branch 2 at q = (1/9, 0, 0), ×6, 23 cm⁻¹, 3.0 km/s, 21 ps, 3.7%; branch 3 at q = (0, 0, 1/5), ×2, 32 cm⁻¹, 6.2 km/s, 14 ps, 2.2%; branch 3 at q = (1/9, 0, 1/5), ×6, 54 cm⁻¹, 5.4 km/s, 3.7 ps, 1.7%; branch 2 at q = (1/9, 0, 1/5), ×6, 29 cm⁻¹, 3.2 km/s, 10.0 ps, 1.6%; branch 3 at q = (1/9, 0, 0), ×6, 43 cm⁻¹, 5.2 km/s, 2.9 ps, 1.5%; branch 2 at q = (0, 1/9, 1/5), ×6, 30 cm⁻¹, 3.2 km/s, 8.8 ps, 1.4%; branch 1 at q = (1/9, 0, 0), ×6, 21 cm⁻¹, 2.9 km/s, 8.1 ps, 1.3%; branch 3 at q = (0, 1/9, 1/5), ×6, 50 cm⁻¹, 5.0 km/s, 2.3 ps, 0.9%. The modes nearest Γ also stand for the longer waves that the mesh misses, so their shares, and those of the lowest frequencies, depend on the mesh.", "It would be 15% higher without four-phonon scattering, the same with one isotope of each element, and 2% lower by relaxation times, which treat every collision as resisting the flow. Tunnelling between modes gives 22% of it, or 0.54 W/(m K), which is left out of the shares of the heat above. Our own correction for the longest sound waves, which phono3py's mesh samples poorly, gives 5% of the conductivity. In grains of 100 nm, whose walls scatter every phonon, it is 2.26 W/(m K), or 93% as much. That includes 0.54 W/(m K) of tunnelling, which was calculated again with the walls' scattering added to the modes' widths. Of the heat in those grains, tunnelling aside, half is carried below 111 cm⁻¹ and nine tenths below 494, and the lowest three branches carry 46%. With tunnelling, the conductivity within such a grain is 2.04 W/(m K) along a, 2.04 along b and 2.68 along c. Tunnelling isn't calculated again for the mean values without four-phonon scattering and with one isotope of each element, but is held at 0.54 W/(m K).", "By the fitted force constants, the lowest optical mode at Γ is 62 cm⁻¹, with 84% of its kinetic energy on O and 16% on La; and the lowest mode of the waves that double the cell, at q = (0, 1/2, 1), is 68 cm⁻¹, with 76% of its kinetic energy on La and 24% on O. A mode can be low because its atoms are heavy, so these shares needn't show which atom is held most loosely.", "At 300 K its phonons are strongly damped. Heat then also shifts their frequencies, which is left out, and can change the value by a third or more.", "A separate calculation of its harmonic spectrum, by frozen waves, found no imaginary mode at its own wavevectors.", "The remaining notes are on the crystal's structure and ground state.", "The crystal's relaxation moved far from the starting structure.", "The crystal's relaxation began in space group P-1 with 10 atoms in the primitive cell, and ended within 0.03 Å of the higher symmetry of space group R-3."]}, "run_times": {"this_property": ["Drawing of randomly displaced supercells: 2 s on 4 vCPUs (Intel Xeon).", "r²SCAN+U single point, 72 runs (spin-polarised): from 69 s (60 atoms, 2×2×2 k-mesh) to 23 min (100 atoms, 18 k-points) on 16 vCPUs, summing to 6.0 h.", "r²SCAN+U single point, with its SCF unconverged, 2 runs (100 atoms, spin-polarised): 16 min (6 k-points) and 21 min (2×2×2 k-mesh) on 16 vCPUs (AMD EPYC).", "r²SCAN+U single point, 2 runs (100 atoms, spin-polarised): 42 min (6 k-points) and 58 min (2×2×2 k-mesh) on 32 vCPUs (AMD EPYC).", "PBEsol+U single point, 4 runs (20 atoms, spin-polarised): from 11 s (24 k-points, light settings) to 24 s (48 k-points) on 4 vCPUs (AMD EPYC), summing to 74 s.", "PBEsol+U search for the lowest filling of the orbitals, 2 runs (20 atoms, 12 k-points, spin-polarised, light settings): 8 s to 2.8 min each on 4 vCPUs (AMD EPYC).", "PBEsol+U relaxation, 2 runs (20 atoms, spin-polarised): 19 s (48 k-points, 7 steps) and 27 s (196 k-points, 2 steps) on 16 vCPUs (AMD EPYC).", "PBEsol+U single point with band energies, 3 runs (20 atoms, 196 k-points, spin-polarised): from 27 s (bands at 67 k-points) to 38 s (bands at 134 k-points) on 16 vCPUs (AMD EPYC), summing to 94 s.", "PBEsol+U DFPT permittivity and Born charges with their ground state (20 atoms, 108 k-points, further k-points of its own for the field's response, spin-polarised): 4.0 min on 16 vCPUs (AMD EPYC).", "phono3py and FourPhonon, phonon Boltzmann transport with three-phonon scattering and randomly sampled four-phonon processes, after a fit of force constants to given forces (10 atoms, 1,215 three-phonon q-points): 5.8 min on 16 vCPUs (AMD EPYC).", "Together these used 162 vCPU-hours."]}}